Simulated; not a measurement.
{"formula": "Ta2S8At", "space_group": "I422", "property": "optical response and colour of a metal", "method": {"name": "r²SCAN+rVV10", "program": "dft", "known_error": "In our tests on 21 metals, its reflectance near 633 nm missed the measured one by 4 percentage points in the median, but by 19 to 28 in copper, TiN and AuAl₂, and in an earlier test by 38 in VN."}, "notes": ["The spectrum is that of independent particles, without local fields or spin–orbit coupling. The free electrons' damping isn't calculated, but taken as 0.1 eV. The transitions between bands are smeared by 0.1 eV, and their lifetimes, which would smooth peaks and dips, are left out.", "A reflectance is a flat surface's at normal incidence, and the colour is that of its mirror reflection in daylight. They and ε are means over polarisations. The film is free-standing and has that mean ε, and the sunlight is AM1.5G. The sphere is far smaller than the wavelength, and a value for a range is a mean over photon energy.", "The remaining notes are on the crystal's structure and ground state.", "Nearly all the compounds of At from which the hull is built are copies of like elements' compounds, so a missing competing phase is likelier than usual.", "Spin–orbit coupling, left out unless a result names it, is strong in At. In our r²SCAN tests it raised four astatides' formation energies by 0.2 eV per At atom, lowered KAtF₄'s by as much, and narrowed the astatides' gaps by up to 0.9 eV."], "caution": "Some of these results are doubtful; see the notes after them.", "values": {"unscreened_plasma_energy_of_free_electrons_eV": null, "polarisation_of_plasmon_and_onset": "none, as they are those of the mean ε", "lowest_plasmon_eV": null, "interband_onset_eV": null, "reflectance_percent": {"450 nm": 38, "550 nm": 35, "633 nm": 29, "650 nm": 28}, "permittivity_at_633_nm": {"ε1": 12, "ε2": 3.0}, "interband_ε2": {"0.5 eV": 5.2, "0.75 eV": 3.3, "1 eV": 2.7, "1.25 eV": 1.8, "1.5 eV": 1.7, "2 eV": 3.4, "3 eV": 7.7, "5 eV": 7.0}, "colour_CIELAB": {"L*": 65, "a*": -4, "b*": -4, "C*": 6}, "sunlight_absorbed_by_an_opaque_piece_percent": 66, "daylight_through_a_10_nm_film_percent": 40, "width_of_hyperbolic_range_eV": 0.96, "absorption_of_a_small_sphere_in_water_um2_per_um3": {"400 to 700 nm": 9.1, "700 to 1350 nm": 7.4}, "mean_interband_ε2_from_800_to_2500_nm": 2.7}, "structure": {"cell": {"a": 9.211, "c": 12.352}, "sites": [["Ta", "4c", 0, 0.5, 0], ["Ta", "4d", 0, 0.5, 0.25], ["S", "16k", 0.0393, 0.2899, 0.3698], ["S", "16k", 0.1261, 0.3239, 0.8798], ["At", "4e", 0, 0, 0.1562]], "relaxed_in": "r²SCAN+rVV10", "starting_structure": "a guess, made by putting other elements into another crystal's structure, with its cell estimated from like compounds, by learned potentials and a fit to DFT's volumes"}, "ground_state": {"method": "r²SCAN+rVV10", "program": "dft", "energy_above_hull_meV_per_atom": 39, "magnetic_order": "none"}, "notes_on_the_results": {"notes": ["In this method it is a semimetal, whose few free carriers depend on how the Fermi level is smeared. Their plasma energy comes out about 1.2 eV (0.2 across c and 2.0 along c), which is too rough to count as a value, and the plasmon gets none either.", "Up to 8 eV, the mean ε₂ of the transitions between bands has local peaks of 13 at 2.5 eV and 7.7 at 5.7 eV. It is already over 1 at 0.3 eV, the lowest energy that is looked at, so no onset is given.", "At 633 nm, by axis, ε is 17 + 3.9i across c and 4.1 + 1.2i along c. Depending on the polarisation, it reflects 38% across c and 13% along c, a contrast of 25 points.", "Between 0.5 and 5 eV, a small sphere of it in water absorbs with its most prominent peak at 1.20 eV, where its cross-section for each volume is 18 μm² per μm³ and ε is −2.8 + 2.3i for the polarisation that absorbs most. By 5 eV that cross-section has risen further, to 31. The sphere's plasmon needs ε₁ near −3.5 and a small ε₂.", "From 0.3 eV, the lowest energy that is looked at, to 1.26 eV the crystal is hyperbolic: ε₁ is negative for one polarisation and positive for another, and in both larger in size than ε₂. The loss matters least at 0.56 eV, where ε is 11 + 2.6i across c and −30 + 9.4i along c. Its upper end is set by the negative ε₁, and just beyond it ε is −1.5 + 1.6i along c.", "The remaining notes are on the crystal's structure and ground state.", "The ground state's bands, in r²SCAN+rVV10, touch or overlap only slightly, and that functional can close a real gap.", "Spin–orbit coupling takes the ground state's density of states at the Fermi level from 0.12 to 0.25 per eV per atom."]}, "run_times": {"this_property": ["r²SCAN+rVV10 single point with independent-particle optics (22 atoms, 5×5×5 k-mesh, 166 empty bands, k·p interpolation between the k-points): 82 min on 16 vCPUs (Intel Xeon)."]}}